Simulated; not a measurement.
{"formula": "CdF2", "space_group": "Fm-3m", "property": "the optical frequencies, with the atoms that move in each", "method": {"name": "lattice dynamics at Γ, starting from the crystal as relaxed in rVV10", "program": "VASP 6.6.1", "run_in": "rVV10", "as_run": ["VASP calculated the vibrations at Γ from displacements in rVV10, for the relaxed crystal."], "in_general": "The harmonic frequencies at the zone centre of the primitive cell are calculated in the ground state's own method and magnetic order, for a metal or an insulator. They leave out the longitudinal shift, anharmonicity and the rest of the zone, so they can't show that a crystal is stable. Against 15 or more crystals' measurements, r²SCAN's and HSE06's highest frequency was typically 2 or 3% off, more if soft. Our DFT code gives the force constants, or VASP the forces on displaced atoms, from which our own scripts take them. The scripts impose the crystal's symmetry and the acoustic sum rule, and find the modes."}, "notes": ["VASP calculated the vibrations at Γ from displacements in rVV10, for the relaxed crystal."], "values": {"lowest_optical_vibration_at_Γ_in_cm⁻¹": 215, "highest_vibration_at_Γ_without_the_longitudinal_shift_in_cm⁻¹": 300}, "structure": {"cell": {"a": 5.459}, "sites": [["Cd", "4a", 0, 0, 0], ["F", "8c", 0.25, 0.25, 0.25]], "relaxed_in": "rVV10", "starting_structure": "a measured one from the Crystallography Open Database"}, "notes_on_the_results": {"notes": ["Optical vibrations at Γ in cm⁻¹, each with the element that has the largest share of its kinetic energy: 215 (×3, 75% F), 300 (×3, 100% F). In a polar crystal these are the transverse frequencies.", "Each element's frequency in cm⁻¹, if one of its atoms moved in every primitive cell, all in step, with the other atoms held, as a root mean square over sites and directions: Cd 108 and F 250. That leaves out the forces between an atom and its own copies, the nearest 3.9 Å away, so an atom that moved alone could be far faster. The root mean square of all the frequencies at Γ, with the three acoustic ones as zero, is 213 cm⁻¹."]}, "run_times": {"this_calculation": ["VASP, rVV10 forces in one displaced cell for Γ phonons, 2 runs (3 atoms, 6×6×6 k-mesh): 15 to 26 s each on 16 vCPUs."]}}